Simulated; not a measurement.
{"formula": "Mn3Ni12Cu", "space_group": "P4/mmm", "property": "orbital make-up of the electronic states", "method": {"name": "r²SCAN, with Löwdin's projections of the states", "program": "our DFT code", "known_error": "In our tests on 61 crystals, our DFT code and VASP agreed within 0.05 eV on a centre and 1 point on a share nine times in ten, but another choice of orbitals often changes a share by 10 to 60% of itself, and typically moves a centre by 0.1 eV, or by 0.3 for an early metal's d and 0.7 for a metal's p."}, "notes": ["Our DFT code projects the states on free atoms' orbitals, made orthogonal by Löwdin's method, and our own script averages over energy, so counts and shares are approximate.", "A shell's centre is the mean energy of the middle 80% of its filled states, over all its element's atoms, and its marks are the means around their 10% and 90% points. Its count includes its share of the bonds, so a formally empty shell has one too.", "Energies are from the Fermi level, and states are counted down to −12 eV. A shell may have gaps between its marks, so its centre is a mean and needn't be a level. Weight in a distant band can pull a mark far out, and the centre too.", "Densities of states are of both spins, and are converged to about 5%, except beside narrow peaks and in dips. Those at the Fermi level are averaged over about 0.1 eV, so beside a steep edge they take in its tail.", "The rest of the states lies in shells that aren't named, such as most elements' outer s, or in no orbital, as between the atoms. Most metals' empty p shells aren't projected on, so their neighbours' counts and shares take in part of that weight.", "The remaining notes are on the crystal's structure and ground state.", "r²SCAN can give a metal moments that are too large, or that the real one lacks, and can choose the wrong order."], "values": {"filled_shells": {"Mn 3d": {"electrons_per_atom": 5.7, "centre_eV": -2.53, "lower_mark_eV": -4.6, "upper_mark_eV": -0.7}, "Ni 3d": {"electrons_per_atom": 8.8, "centre_eV": -2.09, "lower_mark_eV": -4.0, "upper_mark_eV": -0.7}, "Cu 3d": {"electrons_per_atom": 9.7, "centre_eV": -3.12, "lower_mark_eV": -4.5, "upper_mark_eV": -1.3}}, "states_at_the_fermi_level_per_eV_per_atom": 0.63, "mean_states_per_eV_per_atom_in_ranges_from_the_fermi_level": {"−1.5 to 0 eV": 1.94, "−0.3 to 0 eV": 0.67, "0 to 0.3 eV": 0.57, "0 to 1.5 eV": 0.42}, "shares_at_the_fermi_level_percent": {"Ni 3d": 73, "Mn 3d": 7, "Cu 3d": 3, "the rest": 17}, "states_at_the_fermi_level_per_eV_per_atom_of_its_element": {"Mn 3d": 0.23, "Ni 3d": 0.61, "Cu 3d": 0.34}}, "structure": {"cell": {"a": 3.533, "c": 14.152}, "sites": [["Mn", "1a", 0, 0, 0], ["Mn", "2g", 0, 0, 0.2515], ["Ni", "1c", 0.5, 0.5, 0], ["Ni", "1d", 0.5, 0.5, 0.5], ["Ni", "2h", 0.5, 0.5, 0.2521], ["Ni", "4i", 0, 0.5, 0.1259], ["Ni", "4i", 0, 0.5, 0.3775], ["Cu", "1b", 0, 0, 0.5]], "relaxed_in": "r²SCAN", "starting_structure": "a calculated one from the Alexandria database"}, "ground_state": {"method": "r²SCAN", "program": "our DFT code", "energy_above_hull_meV_per_atom": 17, "magnetic_order": "ferromagnetic"}, "notes_on_the_results": {"notes": ["Within 1.5 eV of the Fermi level the density of states, per eV and atom and averaged over about 0.1 eV, is highest (2.76) at −0.85 eV. Within 1.5 eV of the Fermi level it is lowest (0.16) at +1.05 eV."]}, "run_times": {"this_property": ["Our DFT code, r²SCAN single point with density of states (16 atoms, 300 k-points, 1,805-point k-mesh for the density of states, spin-polarised): 85 s on 16 vCPUs (AMD EPYC)."]}}